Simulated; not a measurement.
{"formula": "CsPb3Cl7", "space_group": "C2/m", "property": "spin–orbit splittings at the band edges", "method": {"name": "r²SCAN with spin–orbit coupling", "program": "dft", "known_error": "In our tests on 11 semiconductors with no atom heavier than tellurium, r²SCAN's split-off energies were typically 5% under the measured ones (in Carrier and Wei, arXiv:cond-mat/0403409), while its gaps are usually too narrow, and its spin splittings have had only one test against measurement (Sakano et al., arXiv:1205.3005)."}, "notes": ["The bands, and so the gap, were made self-consistent with spin–orbit coupling, with no atom moved.", "The crystal has an inversion, which with time reversal keeps every level twofold, so no band's spins are split.", "Coordinates of k are in the reciprocal axes of the conventional cell.", "The remaining notes are on the crystal's structure and ground state.", "Without spin–orbit coupling, the gap in r²SCAN+rVV10 of a halide of Tl or Pb is typically about 10% too narrow.", "With spin–orbit coupling a gap in r²SCAN+rVV10 is usually too narrow, so it needn't be nearer the real one than the gap without."], "structure": {"cell": {"a": 8.958, "b": 10.539, "c": 7.189, "beta": 104.72}, "sites": [["Cs", "2a", 0, 0, 0], ["Pb", "2b", 0, 0.5, 0], ["Pb", "4h", 0, 0.2705, 0.5], ["Cl", "2c", 0, 0, 0.5], ["Cl", "4i", 0.3496, 0, 0.3043], ["Cl", "8j", 0.185, 0.2981, 0.2206]], "relaxed_in": "r²SCAN+rVV10", "starting_structure": "a calculated one from the Alexandria database"}, "values": {"r²SCAN_gap_without_the_coupling_eV": 3.51, "r²SCAN_gap_with_the_coupling_eV": 2.99, "valence_top_at": "near k = (0.38, 0, 0.13)", "conduction_bottom_at": "zone-boundary point k = (0.5, 0.5, 0)", "valence_spin_splitting_meV": 0, "valence_spin_splitting_coefficient_α_eV_Å": 0, "conduction_spin_splitting_meV": 0, "conduction_spin_splitting_coefficient_α_eV_Å": 0}, "ground_state": {"method": "r²SCAN+rVV10", "program": "dft", "energy_above_hull_meV_per_atom": 54, "magnetic_order": "none"}, "notes_on_the_results": {"notes": ["Without the coupling, neither edge is a threefold level that lies clear of the other bands, so no split-off energy is given."]}, "run_times": {"this_property": ["r²SCAN single point, 2 runs (11 atoms): 5 s (36 k-points) and 13 s (147 k-points) on 4 vCPUs (AMD EPYC).", "r²SCAN single point with band energies, 2 runs (11 atoms, 36 k-points): 5 s (bands at 73 k-points) and 7 s (bands at 59 k-points) on 16 vCPUs.", "r²SCAN single point with band energies (11 atoms, 36 k-points, bands at 41 k-points): 9 s on 4 vCPUs (AMD EPYC).", "r²SCAN+SOC single point with band energies (11 atoms, 36 k-points, with a search for the band edges over many further k-points): 8 s on 16 vCPUs (AMD EPYC).", "Together these used 7.1 vCPU-minutes."]}}